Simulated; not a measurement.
{"fragment": "HCOOH", "formula": "CH2O2", "covered_by": "F*, 10 in the cell, or 9.9 a nm²", "face": "Rh(111)", "about": "Part of a network of reactions for the thermal atomic layer deposition of Rh on itself. The slab was cut from the crystal at rev-vdW-DF2's lattice (a = 3.811 Å), and is 6.6 Å thick, with its lowest 50% of atoms held. In rev-vdW-DF2's tests of this slab with Cl, CO and an adatom, a finer k-mesh than the energies' moved an energy of adsorption by up to 0.01 eV (0.6%), a wider cell (where the site was the same) by 0.04 eV (2.1%), and more held layers by 0.06 eV (3.0%), where the percentages are of those energies' mean size. The clean slab has no moment in rev-vdW-DF2, but r²SCAN+rVV10 has a magnetic state that is 3 meV an atom lower, which isn't used.", "method": "Plane-wave PAW DFT in our DFT code. rev-vdW-DF2 made the structures and vibrations, from starts that learned potentials proposed, and r²SCAN+rVV10, optB88-vdW and RPBE are single points on those structures. optB88-vdW is close kin to rev-vdW-DF2, so their agreement shows little. RPBE has no dispersion, so it binds large fragments too weakly, to the slab and to each other. A star marks what is adsorbed. Energies are electronic, with no zero-point energy unless they say so. PET-MAD ran with D3 dispersion. The slab is Rh64, with its lowest 32 atoms held, in a cell of 1.01 nm² by 25 Å, with a dipole correction. Its k-mesh is 2×2 shifted for structures and 3×3 shifted for energies, which are extrapolated from a Gaussian smearing of 0.2 eV. Each energy had a search for lower electronic states. rev-vdW-DF2's also tested for a magnet, and the other methods have spin only where it found one. In a bond or a structure the slab's atoms are marked (s) and the layer's (l), and z is from the slab's highest atom under the layer alone. Atoms count as bonded within 1.22 times the sum of their covalent radii plus 0.1 Å, and hollows of different stacking aren't told apart. Wavenumbers are with the slab held still, so by the reduced mass the stretch of a bond to one of its atoms is too low, by up to about half where that atom is much the lighter. The layer is held still too, so the stretch of a heavy atom's bond to one of its light atoms can be several times too low. The layer's copies are spectators, and whatever the equation names is added to them. Every structure has that same count, which stay whole on the slab but are arranged anew, and its energy is taken against the layer alone, as its own search arranged it, which needn't be the lowest way. What is added can squeeze the spectators into the rest of a small cell, which can cost more than on a wide face at this coverage. Only a metal atom that is added, bare or in a complex, may bond to spectators, and not if one of its ligands is their like. Any other bond to one counts as another species, and so as another step. Whether such a layer would form, or last at a process's temperature, isn't tested here.", "the_layer_alone_in_rev-vdW-DF2": {"copies_by_their_bonds": {"F to 2 Rh": 4, "F to 1 Rh": 3, "F to 3 Rh": 3}}, "known_errors": ["Against 9 binding energies of H, O and small molecules on Ru, Rh and Ir, derived from measurements, the mean absolute error was 0.33 eV (29% of the mean size) in rev-vdW-DF2, 0.49 (43%) in r²SCAN+rVV10, 0.33 (29%) in optB88-vdW and 0.29 (25%) in RPBE. In rev-vdW-DF2, all of them were too strong. RPBE's error is mostly that of NH₃ and two alkanes, which it binds too weakly or not at all. In rev-vdW-DF2, 7 differences between them of over 0.2 eV (0.61 on average) were 25% off, and 100% had the right sign. So rev-vdW-DF2 missed our pass mark (0.2 eV and 25%, with differences under 50% off and 85% right in sign). Trends between faces are barely tested. No measured case had a halogen, a precursor or a large ligand, or was on Mo or a compound.", "That check is of clean faces. Among spectators only two values were checked, water's binding among O on Ru and CO's barrier to burning among O on Rh (with 0.44 of a layer, against the measured 0.5), and the mean absolute error was 0.18 eV (20% of the mean size) in rev-vdW-DF2, 0.33 (37%) in r²SCAN+rVV10, 0.18 (21%) in optB88-vdW and 0.27 (30%) in RPBE. These are too few for a pass.", "A lower arrangement may exist. A fragment that is no step's reactant has seldom had such a start.", "Of 161 random states and tops on covered faces, a search twice as long from another seed found one lower by over 0.1 eV for 29 (18%), by 1.12 eV at most, and only a higher one for 25. It found one for 1 of the 2 that had none.", "In 14 random cases with no spin in the narrower cells, VASP's r²SCAN+rVV10 gave the saddles' heights over their two ends within 0.008 eV of this program's on average (1.0% of their mean size), and 0.04 eV at worst."], "search": "The learned potential PET-MAD relaxed 72 starts, and then 32 changes to the lowest. Some were set aside, as it bonded to a spectator (9 starts). Another learned potential relaxed the lowest again. DFT relaxed 5 of the proposed structures.", "reaction": "HCOOH(g) → HCOOH*", "its_energy_eV": {"covered": {"rev-vdW-DF2": -1.44, "r²SCAN+rVV10": -1.67, "optB88-vdW": -1.51, "RPBE": -0.57, "range": "1.10 eV, 85% of their mean size (0.23 eV without RPBE)", "signs": "agree"}}, "in_rev-vdW-DF2": {"bonded": "O to 1 Rh", "bonds_to_the_slab_Å": {"O1–Rh(s)": [2.06]}, "own_bonds_Å": {"O1–C2": 1.25, "C2–H3": 1.1, "C2–O4": 1.28, "O4–H5": 1.03}, "bader_charge_e": 0.19, "bader_charges_e": {"O1": -1.1, "C2": 1.62, "H3": 0.13, "O4": -1.12, "H5": 0.66}, "work_function_eV": {"the_layer_alone": 7.8, "with_it": 7.01}, "wavenumbers_cm-1": "70 109 136 215 265 310 673 895 1016 1258 1358 1397 1569 2661 3020", "to_the_nearest_spectators_Å": ["H5–F(l) 1.47", "O1–F(l) 2.82", "O4–F(l) 2.92"], "structure_Å": "O1 0.00 0.00 2.01; C2 -0.43 -0.12 3.18; H3 0.31 -0.06 3.99; O4 -1.63 -0.29 3.57; H5 -2.35 -0.30 2.83; Rh(s) -0.52 -0.19 0.02; F(l) -3.51 -0.24 1.93; F(l) 0.91 -2.66 1.88; F(l) -1.98 -2.65 1.89"}, "notes": ["So that value says nothing of the layer's effect, and isn't given."], "run_times": ["a search for a fragment's layers with the learned potential PET-MAD (88 atoms): 1,709 s on 16 vCPUs (AMD EPYC).", "anneals by molecular dynamics, and relaxations with a learned potential, and not DFT (74 atoms): 104 s on one shared H100.", "relaxations with a learned potential, and not DFT, 2 runs (74 to 79 atoms): 1 to 2 s each on one shared H100.", "rev-vdW-DF2 relaxation of a slab in our DFT code, 9 runs (74 to 79 atoms): 43 to 280 s each on 16 vCPUs (AMD EPYC, Intel Xeon).", "rev-vdW-DF2 single point on a slab in our DFT code, with a search for lower electronic states, 4 runs (74 to 79 atoms): 21 to 682 s each on 16 vCPUs (AMD EPYC, Intel Xeon).", "a search for a fragment's poses with the learned potential PET-MAD (69 atoms): 564 s on 16 vCPUs (AMD EPYC).", "a search for a fragment's poses among spectators with the learned potential PET-MAD (79 atoms): 481 s on 16 vCPUs (AMD EPYC).", "r²SCAN+rVV10 single point on a slab in our DFT code, with a search for lower electronic states, 2 runs (74 to 79 atoms): 158 to 402 s each on 16 vCPUs (AMD EPYC, Intel Xeon).", "optB88-vdW single point on a slab in our DFT code, with a search for lower electronic states, 2 runs (74 to 79 atoms): 104 s each on 16 vCPUs (Intel Xeon).", "RPBE single point on a slab in our DFT code, with a search for lower electronic states, 2 runs (74 to 79 atoms): 52 to 83 s each on 16 vCPUs (AMD EPYC, Intel Xeon).", "rev-vdW-DF2 force constants of an adsorbate by finite differences in our DFT code (79 atoms): 657 s on 16 vCPUs (Intel Xeon)."]}